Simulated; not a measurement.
{"series": "Ions by the loss of NO from Mo(NO)X, in the gas", "what_changes": "the ligand X", "about": "These values are gathered from the members' own records, and the series may have further members that aren't given here. A pair of members is compared in the methods that have both. The methods disagree on it if two put it in opposite orders, each by more than any stated margin, and it's otherwise too close to tell if one is within that margin. Signs are counted likewise. A percentage is null where the mean size is within the margin. Agreement between methods doesn't show that they're right.", "quantities": [{"quantity": "the threshold at 0 K of dissociative attachment, with the electron on what is lost, in eV", "methods_and_checks": ["A threshold is the least energy that an electron has to bring for the parts at rest, with no barrier or resonance calculated, and a negative one means that the step gives out energy. Single points in PySCF, in a triple-zeta basis with diffuse functions (quadruple zeta for CCSD(T)), on ωB97X-D3(BJ) structures, with a shared spin–orbit shift and, unless the value is vertical, zero-point energy. A member may never have been made. Each ion has the lowest form that any start reached. Other isomers weren't searched for, and may lie lower. Thresholds of attachment aren't checked against measurements."], "members": [{"member": "e⁻ + MoCp(NO) → MoCp + NO⁻ (X = Cp)", "note": "The methods disagree on the spin of MoCp(NO): the singlet is lower in B2GP-PLYP-D3(BJ), by up to 0.89 eV. The relaxed MoCp(NO) is taken as the triplet in every method. ωB97M-V is 0.55 eV from CCSD(T) for this value, so the main value is unsure. Its own record has more doubts.", "ωB97M-V": 3.01, "PBE0-D3(BJ)": 3.3, "r²SCAN-D4": 3.47, "B2GP-PLYP-D3(BJ)": 3.19, "CCSD(T)": 3.56}, {"member": "e⁻ + Mo(MeCp)(NO) → Mo(MeCp) + NO⁻ (X = MeCp, methylcyclopentadienyl)", "note": "The methods disagree on the spin of Mo(MeCp)(NO): the singlet is lower in B2GP-PLYP-D3(BJ), by up to 0.90 eV. The relaxed Mo(MeCp)(NO) is taken as the triplet in every method. ωB97M-V is 0.53 eV from CCSD(T) for this value, so the main value is unsure. Its own record has more doubts.", "ωB97M-V": 3.11, "PBE0-D3(BJ)": 3.38, "r²SCAN-D4": 3.54, "B2GP-PLYP-D3(BJ)": 3.29, "CCSD(T)": 3.64}, {"member": "e⁻ + Mo(EtCp)(NO) → Mo(EtCp) + NO⁻ (X = EtCp, ethylcyclopentadienyl)", "note": "The methods disagree on the spin of Mo(EtCp)(NO): the singlet is lower in B2GP-PLYP-D3(BJ), by up to 0.86 eV. The relaxed Mo(EtCp)(NO) is taken as the triplet in every method. In the reference determinant of B2GP-PLYP-D3(BJ), Mo(EtCp)(NO) is a mixture of spins (⟨S²⟩ is 2.83, against 2.00 for a pure triplet), which makes B2GP-PLYP-D3(BJ) less sure.", "ωB97M-V": 3.14, "PBE0-D3(BJ)": 3.4, "r²SCAN-D4": 3.56, "B2GP-PLYP-D3(BJ)": 3.32}], "agreement": {"margin": 0.05, "all methods": {"on_each_member's_sign": {"agree": 3, "disagree": 0}, "on_each_pair's_order": {"agree": 2, "disagree": 0, "too_close_to_tell": 1}}, "PBE0-D3(BJ) against ωB97M-V": {"on_each_member's_sign": {"agree": 3, "disagree": 0}, "on_each_pair's_order": {"agree": 2, "disagree": 0, "too_close_to_tell": 1}, "mean_difference": 0.273, "mean_absolute_difference_as_percent_of_the_mean_size": 8.9, "mean_absolute_difference_in_changes_between_members_as_percent_of_their_mean_size": 23.1}, "r²SCAN-D4 against ωB97M-V": {"on_each_member's_sign": {"agree": 3, "disagree": 0}, "on_each_pair's_order": {"agree": 2, "disagree": 0, "too_close_to_tell": 1}, "mean_difference": 0.437, "mean_absolute_difference_as_percent_of_the_mean_size": 14.1, "mean_absolute_difference_in_changes_between_members_as_percent_of_their_mean_size": 30.8}, "B2GP-PLYP-D3(BJ) against ωB97M-V": {"on_each_member's_sign": {"agree": 3, "disagree": 0}, "on_each_pair's_order": {"agree": 2, "disagree": 0, "too_close_to_tell": 1}, "mean_difference": 0.18, "mean_absolute_difference_as_percent_of_the_mean_size": 5.8, "mean_absolute_difference_in_changes_between_members_as_percent_of_their_mean_size": 0.0}, "CCSD(T) against ωB97M-V": {"on_each_member's_sign": {"agree": 2, "disagree": 0}, "on_each_pair's_order": {"agree": 1, "disagree": 0}, "mean_difference": 0.54, "mean_absolute_difference_as_percent_of_the_mean_size": 17.6, "mean_absolute_difference_in_changes_between_members_as_percent_of_their_mean_size": 20.0}}}, {"quantity": "the threshold at 0 K of dissociative ionisation, in eV", "methods_and_checks": ["A threshold is the least energy that an electron has to bring for the parts at rest, with no barrier or resonance calculated, and a negative one means that the step gives out energy. Single points in PySCF, in a triple-zeta basis with diffuse functions (quadruple zeta for CCSD(T)), on ωB97X-D3(BJ) structures, with a shared spin–orbit shift and, unless the value is vertical, zero-point energy. A member may never have been made. Each ion has the lowest form that any start reached. Other isomers weren't searched for, and may lie lower. The check that follows covers only the members that are marked as within it. On 16 measured thresholds of dissociative ionisation (of halomethanes, three hydrides and three carbonyls), ωB97M-V is off by a mean of 0.25 eV (2.1%), which passes the limit of 3% that was set beforehand, as do its trends."], "members": [{"member": "e⁻ + MoCp(NO) → MoCp⁺ + NO + 2 e⁻ (X = Cp)", "note": "The methods disagree on the spin of MoCp(NO): the singlet is lower in B2GP-PLYP-D3(BJ), by up to 0.89 eV. The relaxed MoCp(NO) is taken as the triplet in every method. ωB97M-V is 0.47 eV from CCSD(T) for this value, so the main value is unsure. Its own record has more doubts.", "ωB97M-V": 8.87, "PBE0-D3(BJ)": 9.29, "r²SCAN-D4": 9.7, "B2GP-PLYP-D3(BJ)": 8.88, "CCSD(T)": 9.34}, {"member": "e⁻ + Mo(MeCp)(NO) → Mo(MeCp)⁺ + NO + 2 e⁻ (X = MeCp, methylcyclopentadienyl)", "note": "The methods disagree on the spin of Mo(MeCp)(NO): the singlet is lower in B2GP-PLYP-D3(BJ), by up to 0.90 eV. The relaxed Mo(MeCp)(NO) is taken as the triplet in every method. ωB97M-V is 0.47 eV from CCSD(T) for this value, so the main value is unsure. Its own record has more doubts.", "ωB97M-V": 8.76, "PBE0-D3(BJ)": 9.15, "r²SCAN-D4": 9.55, "B2GP-PLYP-D3(BJ)": 8.77, "CCSD(T)": 9.23}, {"member": "e⁻ + Mo(EtCp)(NO) → Mo(EtCp)⁺ (rearranged) + NO + 2 e⁻ (X = EtCp, ethylcyclopentadienyl)", "note": "Mo(EtCp)⁺ has 1 new Mo–C contact at a bonding distance (2.55 Å). So this value isn't comparable with an intact ion's. The methods disagree on the spin of Mo(EtCp)(NO): the singlet is lower in B2GP-PLYP-D3(BJ), by up to 0.86 eV. The relaxed Mo(EtCp)(NO) is taken as the triplet in every method. In the reference determinant of B2GP-PLYP-D3(BJ), Mo(EtCp)(NO) is a mixture of spins (⟨S²⟩ is 2.83, against 2.00 for a pure triplet), which makes B2GP-PLYP-D3(BJ) less sure.", "ωB97M-V": 8.74, "PBE0-D3(BJ)": 9.15, "r²SCAN-D4": 9.53, "B2GP-PLYP-D3(BJ)": 8.74}], "agreement": {"margin": 0.05, "all methods": {"on_each_member's_sign": {"agree": 3, "disagree": 0}, "on_each_pair's_order": {"agree": 2, "disagree": 0, "too_close_to_tell": 1}}, "PBE0-D3(BJ) against ωB97M-V": {"on_each_member's_sign": {"agree": 3, "disagree": 0}, "on_each_pair's_order": {"agree": 2, "disagree": 0, "too_close_to_tell": 1}, "mean_difference": 0.407, "mean_absolute_difference_as_percent_of_the_mean_size": 4.6, "mean_absolute_difference_in_changes_between_members_as_percent_of_their_mean_size": 23.1}, "r²SCAN-D4 against ωB97M-V": {"on_each_member's_sign": {"agree": 3, "disagree": 0}, "on_each_pair's_order": {"agree": 2, "disagree": 0, "too_close_to_tell": 1}, "mean_difference": 0.803, "mean_absolute_difference_as_percent_of_the_mean_size": 9.1, "mean_absolute_difference_in_changes_between_members_as_percent_of_their_mean_size": 30.8}, "B2GP-PLYP-D3(BJ) against ωB97M-V": {"on_each_member's_sign": {"agree": 3, "disagree": 0}, "on_each_pair's_order": {"agree": 2, "disagree": 0, "too_close_to_tell": 1}, "mean_difference": 0.00667, "mean_absolute_difference_as_percent_of_the_mean_size": 0.1, "mean_absolute_difference_in_changes_between_members_as_percent_of_their_mean_size": 7.7}, "CCSD(T) against ωB97M-V": {"on_each_member's_sign": {"agree": 2, "disagree": 0}, "on_each_pair's_order": {"agree": 1, "disagree": 0}, "mean_difference": 0.47, "mean_absolute_difference_as_percent_of_the_mean_size": 5.3, "mean_absolute_difference_in_changes_between_members_as_percent_of_their_mean_size": 0.0}}}, {"quantity": "the threshold at 0 K of dissociative attachment, with the electron on what remains, in eV", "methods_and_checks": ["A threshold is the least energy that an electron has to bring for the parts at rest, with no barrier or resonance calculated, and a negative one means that the step gives out energy. Single points in PySCF, in a triple-zeta basis with diffuse functions (quadruple zeta for CCSD(T)), on ωB97X-D3(BJ) structures, with a shared spin–orbit shift and, unless the value is vertical, zero-point energy. A member may never have been made. Each ion has the lowest form that any start reached. Other isomers weren't searched for, and may lie lower. Thresholds of attachment aren't checked against measurements."], "members": [{"member": "e⁻ + MoCp(NO) → MoCp⁻ + NO (X = Cp)", "note": "The methods disagree on the spin of MoCp(NO): the singlet is lower in B2GP-PLYP-D3(BJ), by up to 0.89 eV. The relaxed MoCp(NO) is taken as the triplet in every method. CCSD(T) is unsure, since its triples move it by 0.74 eV for this value. Its own record has more doubts.", "ωB97M-V": 2.18, "PBE0-D3(BJ)": 2.53, "r²SCAN-D4": 2.71, "B2GP-PLYP-D3(BJ)": 2.3, "CCSD(T)": 2.45}, {"member": "e⁻ + Mo(MeCp)(NO) → Mo(MeCp)⁻ + NO (X = MeCp, methylcyclopentadienyl)", "note": "The methods disagree on the spin of Mo(MeCp)(NO): the singlet is lower in B2GP-PLYP-D3(BJ), by up to 0.90 eV. The relaxed Mo(MeCp)(NO) is taken as the triplet in every method. CCSD(T) is unsure, since its triples move it by 0.74 eV for this value. Its own record has more doubts.", "ωB97M-V": 2.28, "PBE0-D3(BJ)": 2.63, "r²SCAN-D4": 2.8, "B2GP-PLYP-D3(BJ)": 2.42, "CCSD(T)": 2.56}, {"member": "e⁻ + Mo(EtCp)(NO) → Mo(EtCp)⁻ + NO (X = EtCp, ethylcyclopentadienyl)", "note": "The methods disagree on the spin of Mo(EtCp)(NO): the singlet is lower in B2GP-PLYP-D3(BJ), by up to 0.86 eV. The relaxed Mo(EtCp)(NO) is taken as the triplet in every method. In the reference determinant of B2GP-PLYP-D3(BJ), Mo(EtCp)(NO) is a mixture of spins (⟨S²⟩ is 2.83, against 2.00 for a pure triplet), which makes B2GP-PLYP-D3(BJ) less sure.", "ωB97M-V": 2.29, "PBE0-D3(BJ)": 2.64, "r²SCAN-D4": 2.8, "B2GP-PLYP-D3(BJ)": 2.43}], "agreement": {"margin": 0.05, "all methods": {"on_each_member's_sign": {"agree": 3, "disagree": 0}, "on_each_pair's_order": {"agree": 2, "disagree": 0, "too_close_to_tell": 1}}, "PBE0-D3(BJ) against ωB97M-V": {"on_each_member's_sign": {"agree": 3, "disagree": 0}, "on_each_pair's_order": {"agree": 2, "disagree": 0, "too_close_to_tell": 1}, "mean_difference": 0.35, "mean_absolute_difference_as_percent_of_the_mean_size": 15.6, "mean_absolute_difference_in_changes_between_members_as_percent_of_their_mean_size": 0.0}, "r²SCAN-D4 against ωB97M-V": {"on_each_member's_sign": {"agree": 3, "disagree": 0}, "on_each_pair's_order": {"agree": 2, "disagree": 0, "too_close_to_tell": 1}, "mean_difference": 0.52, "mean_absolute_difference_as_percent_of_the_mean_size": 23.1, "mean_absolute_difference_in_changes_between_members_as_percent_of_their_mean_size": 18.2}, "B2GP-PLYP-D3(BJ) against ωB97M-V": {"on_each_member's_sign": {"agree": 3, "disagree": 0}, "on_each_pair's_order": {"agree": 2, "disagree": 0, "too_close_to_tell": 1}, "mean_difference": 0.133, "mean_absolute_difference_as_percent_of_the_mean_size": 5.9, "mean_absolute_difference_in_changes_between_members_as_percent_of_their_mean_size": 18.2}, "CCSD(T) against ωB97M-V": {"on_each_member's_sign": {"agree": 2, "disagree": 0}, "on_each_pair's_order": {"agree": 1, "disagree": 0}, "mean_difference": 0.275, "mean_absolute_difference_as_percent_of_the_mean_size": 12.3, "mean_absolute_difference_in_changes_between_members_as_percent_of_their_mean_size": 10.0}}}]}